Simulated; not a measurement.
{"formula": "CaMgCo2F8", "space_group": "Cmmm", "property": "orbital make-up of the electronic states", "method": {"name": "r²SCAN+U (U = 2.3 eV on Co), with Löwdin's projections of the states", "program": "our DFT code", "known_error": "In our tests on eleven compounds of Cr to Ni, VASP's U, which acts on other orbitals than our DFT code's, gave the d states 1 to 9 points more of the valence edge, in one made the lowest empty state another band's, and moved the d states' centre up by up to 0.4 eV and the anion's p down by up to 0.6 in the five where those were compared, while another choice of orbitals often changes a share by 10 to 60% of itself."}, "notes": ["Our DFT code projects the states on free atoms' orbitals, made orthogonal by Löwdin's method, and our own script averages over energy, so counts and shares are approximate.", "A shell's centre is the mean energy of the middle 80% of its filled states, over all its element's atoms, and its marks are the means around their 10% and 90% points. Its count includes its share of the bonds, so a formally empty shell has one too.", "What a shell has below the lowest energy that is counted, as in the 2s bands of N, O and F, is left out, so its count can be short.", "Energies are from the valence-band top, and states are counted down to −12 eV. A shell may have gaps between its marks, so its centre is a mean and needn't be a level. Weight in a distant band can pull a mark far out, and the centre too.", "The U lowers the filled states of the shell that it acts on and raises the empty ones, so these figures depend on its size.", "The shares of the highest filled and the lowest empty state are means over any states that are degenerate with them. Those within 0.3 eV can differ, since a flatter band nearby can outweigh that state.", "The rest of the states lies in shells that aren't named, such as most elements' outer s, or in no orbital, as between the atoms. Most metals' empty p shells aren't projected on, so their neighbours' counts and shares take in part of that weight.", "The empty d shell of Ca is projected on for the shares, and not for the counts.", "The d shell of Ca is wide enough to take in part of the neighbours' states, so its weight in the filled states can be too high.", "The remaining notes are on the crystal's structure and ground state.", "In our tests on five chlorides and bromides, the gap in r²SCAN with a U was up to 1.5 eV too narrow. We have tested no fluoride, whose gap may be several eV too narrow.", "r²SCAN+U can choose the wrong magnetic order, or give one to a crystal that really has none."], "caution": "The crystal's structure or ground state is in some doubt; see the notes after the results.", "values": {"filled_shells": {"Co 3d": {"electrons_per_atom": 7.1, "centre_eV": -2.12, "lower_mark_eV": -5.2, "upper_mark_eV": -0.1}, "F 2p": {"electrons_per_atom": 5.8, "centre_eV": -3.81, "lower_mark_eV": -5.3, "upper_mark_eV": -2.3}}, "shares_within_0.3_eV_of_the_valence_band_top_percent": {"Co 3d": 88, "F 2p": 11}, "shares_within_0.3_eV_of_the_conduction_band_bottom_percent": {"Co 3d": 97, "F 2p": 3}, "shares_of_the_highest_filled_state_percent": {"Co 3d": 85, "F 2p": 15}, "shares_of_the_lowest_empty_state_percent": {"Co 3d": 97, "F 2p": 2, "the rest": 1}}, "structure": {"cell": {"a": 6.7, "b": 6.831, "c": 6.514}, "sites": [["Ca", "2a", 0, 0, 0], ["Mg", "2d", 0, 0, 0.5], ["Co", "4l", 0, 0.5, 0.2604], ["F", "4i", 0, 0.3216, 0], ["F", "4j", 0, 0.2992, 0.5], ["F", "8o", 0.2, 0, 0.2747]], "relaxed_in": "r²SCAN+U (U = 2.3 eV on Co)", "starting_structure": "a calculated one from the Alexandria database"}, "ground_state": {"method": "r²SCAN+U", "program": "our DFT code", "energy_above_hull_meV_per_atom": 39, "magnetic_order": "antiferromagnetic"}, "notes_on_the_results": {"notes": ["The remaining notes are on the crystal's structure and ground state.", "The electrons with a U may settle in several states, and this is the lowest that a search found in this cell."]}, "run_times": {"this_property": ["Our DFT code, r²SCAN+U single point with density of states, 2 runs (24 atoms, 96 k-points, 768-point k-mesh for the density of states, spin-polarised): 64 to 82 s each on 16 vCPUs (AMD EPYC).", "Of these, the runs added for the analysis of the shells (methods run: r²SCAN+U) used 17 vCPU-minutes.", "Of these, the runs added for the analysis of the band edges (methods run: r²SCAN+U) used 22 vCPU-minutes.", "A calculation may also rest on runs that weren't added for it."]}}